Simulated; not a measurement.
{"formula": "ZrO2", "space_group": "P4/n", "property": "electric field gradients and quadrupole couplings", "method": {"name": "r²SCAN", "program": "dft", "known_error": "In our tests on 74 crystals, 83 quadrupole couplings of various elements lay typically 10% from the measured ones, and within 25% four times in five, though small ones can be far off."}, "notes": ["The gradients are for atoms at rest. Vzz is the tensor's principal value of largest size. A coupling is the size of eQVzz/h, for the isotope's tabulated quadrupole moment Q (Stone, IAEA, INDC(NDS)-0833, 2021). A site's number counts its element's sites in the structure's order.", "The remaining notes are on the crystal's structure and ground state.", "The gap in r²SCAN is typically 20 to 30% too narrow, by our tests."], "values": {"sites": {"Zr1": {"Vzz_1e21_V_per_m2": 7.02, "asymmetry": 0.0, "isotope": "91Zr", "quadrupole_coupling_size_MHz": 29.9, "highest_NQR_line_MHz": 8.96}, "Zr2": {"Vzz_1e21_V_per_m2": 12.0, "asymmetry": 0.53, "isotope": "91Zr", "quadrupole_coupling_size_MHz": 51.3, "highest_NQR_line_MHz": 14.6}, "O1": {"Vzz_1e21_V_per_m2": 0.2, "asymmetry": 0.0, "Vzz_axis": "along c", "isotope": "17O", "quadrupole_coupling_size_MHz": 0.125, "highest_NQR_line_MHz": 0.038}, "O2": {"Vzz_1e21_V_per_m2": -1.77, "asymmetry": 0.0, "Vzz_axis": "along c", "isotope": "17O", "quadrupole_coupling_size_MHz": 1.1, "highest_NQR_line_MHz": 0.329}, "O3": {"Vzz_1e21_V_per_m2": -2.61, "asymmetry": 0.05, "Vzz_axis": "at 81° to its shortest bond (to Zr)", "isotope": "17O", "quadrupole_coupling_size_MHz": 1.62, "highest_NQR_line_MHz": 0.485}, "O4": {"Vzz_1e21_V_per_m2": -2.44, "asymmetry": 0.29, "Vzz_axis": "at 84° to its shortest bond (to Zr)", "isotope": "17O", "quadrupole_coupling_size_MHz": 1.51, "highest_NQR_line_MHz": 0.445}}}, "structure": {"origin_choice": 2, "cell": {"a": 8.081, "c": 5.03}, "sites": [["Zr", "2c", 0.25, 0.25, 0.1819], ["Zr", "8g", 0.0751, 0.6177, 0.2458], ["O", "2a", 0.25, 0.75, 0], ["O", "2b", 0.25, 0.75, 0.5], ["O", "8g", 0.0432, 0.1607, 0.9248], ["O", "8g", 0.0462, 0.36, 0.3885]], "relaxed_in": "r²SCAN", "starting_structure": "a calculated one from the Materials Project"}, "ground_state": {"method": "r²SCAN", "program": "dft", "energy_above_hull_meV_per_atom": 48, "magnetic_order": "none"}, "notes_on_the_results": {"notes": ["By Löwdin's projections, O2's p orbital along the axis of Vzz holds 1.69 electrons, and the two across it 1.66 each on average; O3's p orbital along the axis of Vzz holds 1.70 electrons, and the two across it 1.65 each on average; O4's p orbital along the axis of Vzz holds 1.72 electrons, and the two across it 1.64 each on average. These counts move charge from anions to cations, so they compare only between sites with like neighbours, and to about 0.03 electron. In our tests an imbalance of under 0.2 electron followed the gradient poorly.", "The remaining notes are on the crystal's structure and ground state.", "The crystal lies 48 meV per atom above another structure of this formula, a measured one (COD 2300296) in space group P2_1/c."]}, "run_times": {"this_property": ["r²SCAN single point with electric field gradients (30 atoms, 128 k-points): 9 s on 16 vCPUs (AMD EPYC).", "r²SCAN single point (30 atoms, 128 k-points): 13 s on 16 vCPUs (AMD EPYC).", "Together these used 5.9 vCPU-minutes."]}}